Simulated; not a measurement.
{"material": "PtSn on Si(001)", "family": "metallic compounds on silicon and germanium", "design": {"semiconductor": "Si", "face": "(001)", "contact": "PtSn"}, "name": "PtSn on Si(001)", "semiconductor": "Si", "semiconductor_face": "(001)", "contact": "PtSn", "contact_structure": "relaxed from COD 1539840", "contact_space_group": "P6_3/mmc", "spin": "none, so any magnetic order is left out", "terminating_element": null, "segregated_element": null, "method": "Periodic cells of alternating semiconductor and contact, each with two interfaces and its own orientation of the contact, which takes the strain. The learned potential PET-MAD chose each cell's endings and arrangement. Our DFT code then relaxed all but the semiconductor's middle in r²SCAN (PAW, 480 eV). A barrier joins r²SCAN's Fermi level to the bulk's HSE06 band edges through the electrostatic potential in that middle, with spin–orbit coupling in the valence edge. It and the interface energy are means of the cell's two interfaces. The interface energy is against the bulk semiconductor and the strained contact, whose strain energy is the learned potential's, at the chemical potentials given, and against the pure element for any added atoms. A relaxation has settled once its forces are under 0.12 eV/Å and the next step promises under 0.03 eV, or once they are under 0.35 eV/Å and two steps have gained under 0.03 eV.", "check_against_measurements": {"summary": "This method failed its comparison with measurements on such contacts. Against published barriers of 12 compound contacts on Si and Ge, half of them sputtered nitrides and most with one reading, it was 0.30 eV off (root mean square). The difference between two contacts was 0.36 eV off, which is worse than the 0.26 eV of predicting none, and had the right sign in only 7 of 18 pairs that differ by 0.2 eV or more. Three of the nitrides, including the worst miss, had an amorphous layer at the interface, which the calculation lacks, but it fails without them too. SiGe and interface energies are unchecked. So these values are this method's, and aren't known to be a real contact's.", "properties": {}}, "notes": ["every interface is clean and at 0 K; the search lets the outer 3 to 4 Å of each crystal mix, which for a reactive metal can take up most or all of the contact, as that may be only 11 Å thick", "the search is short and can miss the lowest arrangement, and the barriers have no image lowering or band bending", "the k-mesh is shifted to leave out the zone's centre, so states at a band's very edge aren't sampled; a negative barrier means that the Fermi level lies in the band, and its size is rough", "VASP supplied the band edges' small steps from the k-mesh to the true extrema, and the spin–orbit shift"], "caution": "Some of these results are doubtful; see the notes after them.", "electron_barrier_eV": 0.74, "hole_barrier_eV": 0.38, "hse06_band_gap_eV": 1.12, "interface_energy_J_per_m2": 0.51, "values_are": "means over the cells", "cells_without_a_result": 0, "barrier_standard_error_eV": 0.14, "barrier_standard_error_is": "from the 0.14 eV by which such a contact's cells usually scatter", "chemical_potentials_against_the_elements_eV": {"Si": 0.0, "Pt": -0.67, "Sn": -0.67}, "cells": [{"contact_face": "(10-10)", "contact_strains_percent": [-0.7, -1.4], "area_angstrom2": 88.8, "formula": "Pt42Si112Sn32", "electron_barrier_eV": 0.74, "hole_barrier_eV": 0.38, "interface_energy_J_per_m2": 0.51, "k_mesh": [6, 2, 1], "largest_force_eV_per_angstrom": 0.071, "relaxation_settled": true, "thickest_mixed_layer_angstrom": 1.9, "contact_atoms": 74, "contact_atoms_over_3.6_angstrom_from_the_semiconductors": 48, "structure_from_the_learned_potential": {"lattice_angstrom": [[3.846, 3.846, 0.0], [-11.539, 11.539, 0.0], [-2.142, 5.793, 41.635]], "species": ["Sn", "Sn", "Sn", "Sn", "Sn", "Sn", "Sn", "Sn", "Pt", "Pt", "Pt", "Pt", "Pt", "Pt", "Si", "Si", "Si", "Pt", "Si", "Si", "Pt", "Pt", "Si", "Si", "Si", "Si", "Si", "Si", "Si", "Si", "Si", "Si", "Si", "Si", "Si", "Si", "Si", "Si", "Si", "Si", "Si", "Si", "Si", "Si", "Si", "Si", "Si", "Si", "Si", "Si", "Si", "Si", "Si", "Si", "Si", "Si", "Si", "Si", "Si", "Si", "Si", "Si", "Si", "Si", "Si", "Si", "Si", "Si", "Si", "Si", "Si", "Si", "Si", "Si", "Si", "Si", "Si", "Si", "Si", "Si", "Si", "Si", "Si", "Si", "Si", "Si", "Si", "Si", "Si", "Si", "Si", "Si", "Si", "Si", "Si", "Si", "Si", "Si", "Si", "Si", "Si", "Si", "Si", "Si", "Si", "Si", "Si", "Si", "Si", "Si", "Si", "Si", "Si", "Si", "Si", "Si", "Si", "Si", "Si", "Si", "Si", "Pt", "Si", "Si", "Si", "Si", "Si", "Pt", "Si", "Si", "Si", "Pt", "Pt", "Pt", "Pt", "Pt", "Pt", "Pt", "Sn", "Sn", "Sn", "Sn", "Sn", "Sn", "Sn", "Sn", "Pt", "Pt", "Pt", "Pt", "Pt", "Pt", "Pt", "Pt", "Sn", "Sn", "Sn", "Sn", "Sn", "Sn", "Sn", "Sn", "Pt", "Pt", "Pt", "Pt", "Pt", "Pt", "Pt", "Pt", "Sn", "Sn", "Sn", "Sn", "Sn", "Sn", "Sn", "Sn", "Pt", "Pt", "Pt", "Pt", "Pt", "Pt", "Pt", "Pt"], "cartesian_positions_angstrom": [[0.175, 2.698, -16.453], [-5.731, 8.372, -16.489], [-2.82, 5.51, -16.45], [-8.506, 11.305, -16.49], [-2.343, 8.897, -15.349], [-7.942, 14.92, -15.337], [-5.18, 11.827, -15.31], [0.705, 5.977, -15.093], [-9.37, 10.356, -14.129], [-4.869, 9.409, -14.134], [-1.806, 6.379, -14.084], [-0.633, 2.002, -14.044], [-6.666, 7.373, -13.875], [-3.891, 4.632, -13.775], [-4.196, 7.052, -13.429], [-1.58, 4.102, -13.301], [-7.138, 9.734, -13.316], [1.866, 3.332, -13.183], [-10.022, 12.471, -13.045], [-7.481, 13.572, -12.888], [-2.667, 8.643, -12.316], [-8.013, 11.514, -11.911], [0.073, 3.868, -11.652], [3.551, 4.048, -11.623], [-0.54, 7.83, -11.528], [-6.795, 7.622, -11.467], [-4.416, 7.545, -11.081], [-7.58, 9.671, -10.417], [-0.054, 5.829, -10.316], [-7.691, 13.355, -10.339], [-0.115, 2.032, -10.17], [-3.656, 9.63, -10.158], [-3.872, 5.633, -9.953], [-9.55, 9.595, -9.022], [-5.731, 9.706, -8.927], [1.914, 1.92, -8.934], [1.822, 5.825, -8.848], [-1.867, 5.745, -8.8], [-1.912, 9.571, -8.622], [-9.601, 11.514, -7.582], [1.916, 3.847, -7.534], [-5.755, 11.595, -7.527], [-5.768, 7.774, -7.481], [-1.918, 3.841, -7.435], [-1.933, 7.628, -7.376], [-7.699, 7.714, -6.129], [-7.694, 11.541, -6.162], [-3.836, 3.843, -6.082], [-3.875, 7.69, -6.089], [-11.524, 11.537, -6.169], [0.024, 3.837, -6.118], [-7.693, 9.616, -4.76], [-7.693, 13.462, -4.76], [-3.846, 5.77, -4.76], [-3.846, 9.616, -4.76], [0.0, 1.923, -4.76], [0.0, 5.77, -4.76], [-5.77, 5.77, -3.4], [-5.77, 9.616, -3.4], [-1.923, 1.923, -3.4], [-1.923, 5.77, -3.4], [-9.616, 9.616, -3.4], [-9.616, 13.462, -3.4], [-5.77, 7.693, -2.04], [-5.77, 11.539, -2.04], [-1.923, 3.846, -2.04], [-1.923, 7.693, -2.04], [-9.616, 11.539, -2.04], [1.923, 3.846, -2.04], [-3.846, 3.846, -0.68], [-3.846, 7.693, -0.68], [-11.539, 11.539, -0.68], [0.0, 3.846, -0.68], [-7.693, 7.693, -0.68], [-7.693, 11.539, -0.68], [-3.846, 5.77, 0.68], [-3.846, 9.616, 0.68], [0.0, 1.923, 0.68], [0.0, 5.77, 0.68], [-7.693, 9.616, 0.68], [-7.693, 13.462, 0.68], [-1.923, 1.923, 2.04], [-1.923, 5.77, 2.04], [-9.616, 9.616, 2.04], [-9.616, 13.462, 2.04], [-5.77, 5.77, 2.04], [-5.77, 9.616, 2.04], [-1.923, 3.846, 3.4], [-1.923, 7.693, 3.4], [-9.616, 11.539, 3.4], [1.923, 3.846, 3.4], [-5.77, 7.693, 3.4], [-5.77, 11.539, 3.4], [-11.539, 11.539, 4.76], [0.0, 3.846, 4.76], [-7.693, 7.693, 4.76], [-7.693, 11.539, 4.76], [-3.846, 3.846, 4.76], [-3.846, 7.693, 4.76], [0.023, 1.934, 6.106], [-0.011, 5.779, 6.09], [-7.688, 9.609, 6.174], [-7.618, 13.445, 6.137], [-3.907, 5.764, 6.118], [-3.89, 9.618, 6.126], [-1.954, 5.791, 7.411], [-1.928, 1.965, 7.423], [-9.561, 13.448, 7.434], [-1.994, 9.608, 7.494], [-5.772, 9.581, 7.566], [-5.729, 13.403, 7.616], [2.01, 3.869, 8.72], [-1.935, 3.902, 8.767], [-2.11, 7.656, 8.835], [-9.607, 11.585, 8.876], [-5.736, 7.639, 8.938], [-5.689, 11.431, 9.048], [0.08, 3.836, 9.978], [-3.928, 3.96, 10.055], [-0.013, 0.228, 10.222], [-7.705, 11.629, 10.279], [-3.974, 7.244, 10.424], [-3.714, 11.175, 10.466], [-2.622, 9.062, 11.052], [0.076, 5.782, 11.208], [-7.961, 13.657, 11.446], [-0.074, 2.201, 11.65], [-4.332, 4.978, 12.151], [-8.263, 10.405, 12.2], [-2.003, 5.396, 12.283], [-5.193, 8.176, 12.267], [-7.552, 8.168, 12.696], [-2.142, 2.87, 12.785], [-10.44, 11.083, 12.923], [1.878, 2.193, 12.989], [-5.953, 10.384, 13.012], [-2.967, 7.52, 13.1], [0.005, 4.508, 13.412], [2.574, 4.44, 14.215], [-6.234, 12.702, 14.24], [-3.464, 9.853, 14.313], [-0.574, 7.05, 14.364], [-9.66, 12.295, 15.39], [-3.876, 6.589, 15.46], [-6.827, 9.358, 15.401], [-1.103, 3.655, 15.609], [-9.199, 9.883, 16.624], [-0.516, 1.258, 16.71], [-3.498, 4.19, 16.721], [-6.302, 6.978, 16.654], [-7.266, 11.801, 16.633], [1.406, 3.193, 16.596], [-1.535, 6.085, 16.804], [-4.452, 8.971, 16.731], [-4.876, 11.363, 17.942], [-7.752, 14.21, 17.872], [0.909, 5.58, 17.915], [-2.042, 8.486, 17.99], [-8.232, 10.854, 19.033], [0.436, 2.234, 19.048], [-2.519, 5.105, 19.14], [-5.393, 7.967, 19.088], [-10.644, 11.33, 20.258], [-1.978, 2.695, 20.305], [-4.922, 5.606, 20.372], [-7.789, 8.459, 20.324], [-8.731, 13.264, 20.27], [-0.068, 4.628, 20.289], [-2.985, 7.518, 20.362], [-5.851, 10.365, 20.338], [-6.352, 12.778, 21.53], [2.352, 4.139, 21.515], [-0.516, 7.053, 21.544], [-3.461, 9.925, 21.635], [-9.726, 12.272, 22.654], [-1.04, 3.665, 22.685], [-3.947, 6.549, 22.743], [-6.835, 9.375, 22.726], [-0.572, 1.246, 23.943], [-3.399, 4.158, 24.018], [-6.325, 7.028, 24.059], [-9.281, 9.87, 23.932], [1.356, 3.149, 23.859], [-1.496, 6.105, 23.85], [-4.422, 8.934, 24.011], [-7.337, 11.785, 23.892]]}, "structure_relaxed_in_r2scan": {"lattice_angstrom": [[3.846, 3.846, 0.0], [-11.539, 11.539, 0.0], [-2.156, 5.785, 41.622]], "species": ["Sn", "Sn", "Sn", "Sn", "Sn", "Sn", "Sn", "Sn", "Pt", "Pt", "Pt", "Pt", "Pt", "Pt", "Si", "Si", "Si", "Pt", "Si", "Si", "Pt", "Pt", "Si", "Si", "Si", "Si", "Si", "Si", "Si", "Si", "Si", "Si", "Si", "Si", "Si", "Si", "Si", "Si", "Si", "Si", "Si", "Si", "Si", "Si", "Si", "Si", "Si", "Si", "Si", "Si", "Si", "Si", "Si", "Si", "Si", "Si", "Si", "Si", "Si", "Si", "Si", "Si", "Si", "Si", "Si", "Si", "Si", "Si", "Si", "Si", "Si", "Si", "Si", "Si", "Si", "Si", "Si", "Si", "Si", "Si", "Si", "Si", "Si", "Si", "Si", "Si", "Si", "Si", "Si", "Si", "Si", "Si", "Si", "Si", "Si", "Si", "Si", "Si", "Si", "Si", "Si", "Si", "Si", "Si", "Si", "Si", "Si", "Si", "Si", "Si", "Si", "Si", "Si", "Si", "Si", "Si", "Si", "Si", "Si", "Si", "Si", "Pt", "Si", "Si", "Si", "Si", "Si", "Pt", "Si", "Si", "Si", "Pt", "Pt", "Pt", "Pt", "Pt", "Pt", "Pt", "Sn", "Sn", "Sn", "Sn", "Sn", "Sn", "Sn", "Sn", "Pt", "Pt", "Pt", "Pt", "Pt", "Pt", "Pt", "Pt", "Sn", "Sn", "Sn", "Sn", "Sn", "Sn", "Sn", "Sn", "Pt", "Pt", "Pt", "Pt", "Pt", "Pt", "Pt", "Pt", "Sn", "Sn", "Sn", "Sn", "Sn", "Sn", "Sn", "Sn", "Pt", "Pt", "Pt", "Pt", "Pt", "Pt", "Pt", "Pt"], "cartesian_positions_angstrom": [[0.197, 2.706, -16.451], [-5.731, 8.35, -16.48], [-2.814, 5.504, -16.453], [-8.475, 11.323, -16.461], [-2.367, 8.903, -15.327], [-7.956, 14.91, -15.339], [-5.174, 11.842, -15.322], [0.691, 5.893, -15.065], [-9.376, 10.359, -14.132], [-4.899, 9.439, -14.16], [-1.797, 6.345, -14.108], [-0.648, 2.006, -14.072], [-6.678, 7.37, -13.831], [-3.958, 4.673, -13.756], [-4.175, 7.089, -13.432], [-1.627, 4.087, -13.32], [-7.144, 9.729, -13.32], [1.828, 3.321, -13.19], [-10.035, 12.468, -13.033], [-7.49, 13.572, -12.879], [-2.637, 8.644, -12.31], [-7.995, 11.503, -11.907], [0.037, 3.857, -11.647], [3.526, 4.031, -11.618], [-0.529, 7.82, -11.513], [-6.8, 7.645, -11.427], [-4.428, 7.563, -11.077], [-7.571, 9.68, -10.379], [-0.049, 5.817, -10.315], [-7.686, 13.345, -10.332], [-0.114, 2.014, -10.167], [-3.662, 9.638, -10.146], [-3.874, 5.646, -9.954], [-9.556, 9.594, -9.0], [-5.72, 9.699, -8.907], [1.908, 1.925, -8.933], [1.826, 5.826, -8.842], [-1.868, 5.752, -8.799], [-1.915, 9.564, -8.617], [-9.601, 11.518, -7.578], [1.912, 3.848, -7.535], [-5.751, 11.588, -7.512], [-5.766, 7.762, -7.483], [-1.919, 3.846, -7.439], [-1.931, 7.626, -7.372], [-7.691, 7.714, -6.126], [-7.696, 11.542, -6.158], [-3.834, 3.846, -6.083], [-3.874, 7.689, -6.088], [-11.529, 11.538, -6.169], [0.019, 3.834, -6.119], [-7.693, 9.616, -4.76], [-7.693, 13.462, -4.76], [-3.846, 5.77, -4.76], [-3.846, 9.616, -4.76], [0.0, 1.923, -4.76], [0.0, 5.77, -4.76], [-5.77, 5.77, -3.4], [-5.77, 9.616, -3.4], [-1.923, 1.923, -3.4], [-1.923, 5.77, -3.4], [-9.616, 9.616, -3.4], [-9.616, 13.462, -3.4], [-5.77, 7.693, -2.04], [-5.77, 11.539, -2.04], [-1.923, 3.846, -2.04], [-1.923, 7.693, -2.04], [-9.616, 11.539, -2.04], [1.923, 3.846, -2.04], [-3.846, 3.846, -0.68], [-3.846, 7.693, -0.68], [-11.539, 11.539, -0.68], [0.0, 3.846, -0.68], [-7.693, 7.693, -0.68], [-7.693, 11.539, -0.68], [-3.846, 5.77, 0.68], [-3.846, 9.616, 0.68], [0.0, 1.923, 0.68], [0.0, 5.77, 0.68], [-7.693, 9.616, 0.68], [-7.693, 13.462, 0.68], [-1.923, 1.923, 2.04], [-1.923, 5.77, 2.04], [-9.616, 9.616, 2.04], [-9.616, 13.462, 2.04], [-5.77, 5.77, 2.04], [-5.77, 9.616, 2.04], [-1.923, 3.846, 3.4], [-1.923, 7.693, 3.4], [-9.616, 11.539, 3.4], [1.923, 3.846, 3.4], [-5.77, 7.693, 3.4], [-5.77, 11.539, 3.4], [-11.539, 11.539, 4.76], [0.0, 3.846, 4.76], [-7.693, 7.693, 4.76], [-7.693, 11.539, 4.76], [-3.846, 3.846, 4.76], [-3.846, 7.693, 4.76], [0.02, 1.936, 6.106], [-0.008, 5.778, 6.088], [-7.683, 9.611, 6.17], [-7.618, 13.443, 6.132], [-3.898, 5.764, 6.12], [-3.877, 9.624, 6.133], [-1.942, 5.783, 7.414], [-1.93, 1.973, 7.426], [-9.559, 13.446, 7.423], [-1.973, 9.61, 7.511], [-5.761, 9.586, 7.563], [-5.73, 13.415, 7.603], [2.004, 3.864, 8.701], [-1.947, 3.902, 8.785], [-2.092, 7.646, 8.824], [-9.614, 11.591, 8.867], [-5.724, 7.657, 8.94], [-5.691, 11.457, 9.026], [0.085, 3.852, 9.961], [-3.936, 3.988, 10.072], [-0.022, 0.236, 10.2], [-7.71, 11.644, 10.268], [-3.922, 7.25, 10.409], [-3.724, 11.21, 10.432], [-2.703, 9.116, 11.102], [0.05, 5.794, 11.183], [-7.932, 13.668, 11.448], [-0.078, 2.193, 11.616], [-4.395, 5.036, 12.154], [-8.222, 10.398, 12.198], [-2.044, 5.424, 12.25], [-5.199, 8.152, 12.284], [-7.553, 8.149, 12.7], [-2.127, 2.841, 12.772], [-10.405, 11.069, 12.926], [1.87, 2.172, 12.948], [-5.941, 10.36, 13.048], [-2.993, 7.539, 13.131], [-0.016, 4.526, 13.342], [2.543, 4.4, 14.215], [-6.221, 12.683, 14.227], [-3.453, 9.873, 14.34], [-0.575, 7.064, 14.338], [-9.646, 12.317, 15.376], [-3.915, 6.565, 15.451], [-6.848, 9.356, 15.395], [-1.098, 3.651, 15.559], [-9.222, 9.893, 16.612], [-0.513, 1.256, 16.689], [-3.497, 4.175, 16.7], [-6.312, 6.982, 16.68], [-7.285, 11.816, 16.639], [1.401, 3.195, 16.617], [-1.539, 6.074, 16.771], [-4.461, 8.97, 16.731], [-4.899, 11.365, 17.937], [-7.764, 14.218, 17.869], [0.904, 5.579, 17.898], [-2.059, 8.458, 17.973], [-8.238, 10.846, 19.02], [0.435, 2.234, 19.034], [-2.518, 5.114, 19.119], [-5.385, 7.969, 19.095], [-10.649, 11.328, 20.251], [-1.982, 2.697, 20.288], [-4.924, 5.602, 20.354], [-7.79, 8.45, 20.322], [-8.728, 13.26, 20.275], [-0.068, 4.625, 20.28], [-2.98, 7.517, 20.381], [-5.865, 10.37, 20.34], [-6.348, 12.78, 21.532], [2.343, 4.144, 21.508], [-0.508, 7.052, 21.536], [-3.478, 9.918, 21.633], [-9.738, 12.262, 22.652], [-1.036, 3.661, 22.677], [-3.949, 6.528, 22.74], [-6.841, 9.361, 22.726], [-0.572, 1.231, 23.942], [-3.388, 4.14, 24.029], [-6.319, 7.012, 24.035], [-9.289, 9.871, 23.935], [1.347, 3.147, 23.848], [-1.496, 6.093, 23.845], [-4.424, 8.909, 24.018], [-7.341, 11.774, 23.877]]}}], "notes_on_the_results": {"notes": ["the chemical potentials given are in the middle of the range that the two crystals allow; the search could add or remove atoms at those, as if from a reservoir, and the interface energy includes what that gained; had the two crystals been their only source, with pure elements left over, the same cells would give about 1.1 J/m², or less if those elements reacted in turn", "in its cell the two crystals have mixed, so the interface isn't abrupt: the barrier there is that of the mixed layer found, and not of the contact's own crystal and face, and the interface energy includes the heat of that reaction, as far as this thin cell and short search let it go"]}, "run_times": ["structure search with the learned potential PET-MAD (186 atoms): 605 s on 16 vCPUs (AMD EPYC).", "r²SCAN relaxation in our DFT code (186 atoms): 407 s on 16 vCPUs (AMD EPYC).", "r²SCAN single point in our DFT code (186 atoms): 1,213 s on 16 vCPUs (Intel Xeon)."]}